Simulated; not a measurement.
{"formula": "BaLa5In4", "space_group": "P4/mmm", "property": "optical response and colour of a metal", "method": {"name": "r²SCAN", "program": "dft", "known_error": "In our tests on 21 metals, its reflectance near 633 nm missed the measured one by 4 percentage points in the median, but by 19 to 28 in copper, TiN and AuAl₂, and in an earlier test by 38 in VN."}, "notes": ["The spectrum is that of independent particles, without local fields or spin–orbit coupling. The free electrons' damping isn't calculated, but taken as 0.1 eV. The transitions between bands are smeared by 0.1 eV, and their lifetimes, which would smooth peaks and dips, are left out.", "A reflectance is a flat surface's at normal incidence, and the colour is that of its mirror reflection in daylight. They and ε are means over polarisations. The film is free-standing and has that mean ε, and the sunlight is AM1.5G. The sphere is far smaller than the wavelength, and a value for a range is a mean over photon energy. The dip is the lowest clear local minimum from 390 to 750 nm, and its place is only rough.", "r²SCAN misplaces the f levels of La, so the transitions from or to them are unreliable.", "The lowest plasmon is taken as the first energy at which ε₁ rises through zero with an ε₂ under 2, or under 5 if that zero is sharp. The strongest peak of energy loss can lie far higher. Over 8 eV ε₁ often grazes zero, so the plasmon can be many eV wide, and another zero could have counted. Its energy hasn't been tested against measurement."], "values": {"unscreened_plasma_energy_of_free_electrons_eV": 2.31, "least_unscreened_plasma_energy_over_polarisations_eV": 0.99, "polarisation_of_plasmon_and_onset": "across c", "lowest_plasmon_eV": 10.01, "interband_onset_eV": null, "reflectance_percent": {"450 nm": 56, "550 nm": 58, "633 nm": 57, "650 nm": 58}, "permittivity_at_633_nm": {"ε1": -4.8, "ε2": 17}, "dip_in_reflectance": {"wavelength_nm": 600, "reflectance_percent": 55}, "interband_ε2": {"0.5 eV": 47, "0.75 eV": 51, "1 eV": 55, "1.25 eV": 43, "1.5 eV": 27, "2 eV": 16, "3 eV": 9.2, "5 eV": 4.8}, "plasmonic_quality_−ε1/ε2_at_633_nm": 0.29, "colour_CIELAB": {"L*": 81, "a*": -3, "b*": 1, "C*": 3}, "sunlight_absorbed_by_an_opaque_piece_percent": 38, "daylight_through_a_10_nm_film_percent": 26, "width_of_hyperbolic_range_eV": 0.0, "absorption_of_a_small_sphere_in_water_um2_per_um3": {"400 to 700 nm": 21, "700 to 1350 nm": 4.6}, "mean_interband_ε2_from_800_to_2500_nm": 45}, "structure": {"cell": {"a": 3.956, "c": 22.305}, "sites": [["Ba", "1a", 0, 0, 0], ["La", "1d", 0.5, 0.5, 0.5], ["La", "2h", 0.5, 0.5, 0.1489], ["La", "2h", 0.5, 0.5, 0.3233], ["In", "2g", 0, 0, 0.2317], ["In", "2g", 0, 0, 0.4116]], "relaxed_in": "r²SCAN", "starting_structure": "a calculated one from the Alexandria database"}, "ground_state": {"method": "r²SCAN", "program": "dft", "energy_above_hull_meV_per_atom": 90, "magnetic_order": "none"}, "notes_on_the_results": {"notes": ["The free electrons' plasma energy is 2.31 eV (2.7 across c and 1.0 along c). The plasmon is given for light polarised across c, where the crystal conducts best. That polarisation's ε₁ first rises through zero at 0.34 eV, but with an ε₂ of 45 that is too damped to count as a plasmon. The lowest zero that is sharp, or has little loss, is the plasmon at 10.01 eV.", "Up to 8 eV, the mean ε₂ of the transitions between bands has local peaks of 56 at 0.9 eV, 5.8 at 4.8 eV and 5.8 at 5.7 eV. For light polarised across c, the ε₂ of the transitions between bands is already over 1 at 0.3 eV, the lowest energy that is looked at, so no onset is given. A clear window, in which it stays under 1 just above the plasmon, is looked for only where the plasmon lies under 5 eV.", "At 633 nm, depending on the polarisation, it reflects 55% across c and 60% along c, a contrast of 5 points.", "Between 0.5 and 5 eV, a small sphere of it in water absorbs with its most prominent peak at 4.00 eV, where its cross-section for each volume is 99 μm² per μm³ and ε is −2.4 + 3.7i for the polarisation that absorbs most. The sphere's plasmon needs ε₁ near −3.5 and a small ε₂.", "From 4.41 eV to 4.71 eV, ε₁ is negative for one polarisation and positive for another, and that is the widest of several such stretches. But to count as hyperbolic it has to be larger in size than ε₂ in both, and no such range is 0.05 eV wide. Within that stretch it comes nearest at 4.56 eV, where ε is −0.72 + 5.3i across c and 0.54 + 4.8i along c."]}, "run_times": {"this_property": ["r²SCAN single point with independent-particle optics (10 atoms, 162 k-points, 218 bands, k·p interpolation between the k-points): 4.6 min on 4 vCPUs (Intel Xeon)."]}}